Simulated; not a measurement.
{"property": "XPS core-level shifts at a defect", "host": "quartz-type GeO₂", "formula": "GeO2", "space_group": "P3_121", "defect": "Ti on a site of Ge", "symbol": "Ti_Ge(0)", "charge": 0, "series": ["Core-level shifts of the host's atoms around a guest on a site of Ge in quartz-type GeO₂"], "method": "Every value is calculated by DFT, and not measured, in the plane-wave PAW program VASP 6.6.1. The cell has 126 sites, on a lattice from r²SCAN in our DFT code, with one mean-value k-point, a cutoff of 410 eV, a finer grid for the density than usual and the PAW files Ge_d_GW, O and Ti_sv. The start is the lowest state of this charge in an earlier search of many sites, shapes and spins, in r²SCAN and HSE06. Its relaxation is in the meta-GGA r²SCAN, as a closed shell. That state's bonds, charges and core levels are used to choose at most three atoms, within 5.5 Å of the defect. On that structure, r²SCAN, the screened hybrid HSE06 and the GGA PBEsol give each one's binding energy as the difference of two total energies (ΔSCF), without and with a whole core hole. Its electron leaves the cell, the valence electrons relax, and the atoms and the other core electrons are held. The hole has no spin, and there is no spin–orbit coupling. Such an energy holds a constant of the PAW file, so only its shift is given, from a reference in the same supercell. Our own code aligns each cell with the perfect one by its far atoms' core levels, and takes out the potential of a charged defect's images, as Kumagai and Oba's point charges (Phys. Rev. B 89, 195205) in the crystal's calculated static permittivity. Bader charges are from critic2, with the smooth valence density summed in the whole density's basins, so they can differ from all-electron ones. The warm-ups start from neutral atoms' density, which in a charged cell draws a harmless warning from VASP's mixer (BRMIX).", "definitions": "A positive shift is to a higher binding energy. It's that between two peaks of one sample, with one Fermi level, in the limit of few defects. A defect that moves the Fermi level also moves all the peaks together, which isn't counted. A charged defect's own potential is counted, with no screening by free carriers or by a nearby defect of the other sign. The initial-state part is from the Kohn–Sham core level in the ground state, and the screening part is the rest, which is negative where the electrons screen the hole better than at the reference. The final state is the one that an SCF with a closed shell reached, and there are no satellites, widths or intensities. Few atoms lie beside a dilute defect, so a shift doesn't show that its peak could be seen. A small v is a vacancy.", "lab_check": "This method missed its lab check, whose mark was a mean miss of 25%. On 36 shifts of a host's atom with one or two known bonds changed, r²SCAN's mean miss was 0.63 eV, or 56% of the measured shifts' mean size (59% in HSE06 and 52% in PBEsol). Of the 34 that were measured at 0.3 eV or more, it gave 33 the right sign and 1 almost no shift, but it gave the smaller shift of Si–H in silicon the wrong sign. All are lines of O, C, Si, Ge or As, so no metal's line was checked, and none was measured at a lone defect in a bulk crystal. They are of the same bond at a surface, at an interface or in a film, where its strain, screening and charge differ. Our shift was too large in 13 of the 14 where our defect was charged (mostly O–H), and too small in 15 of the 22 where it was neutral. On 6 shifts between two forms of a guest, mostly in heavily doped or implanted samples, r²SCAN's mean miss was 2.55 eV (89%), with every sign right. Most of that miss is from two shifts in SiO₂ between forms of opposite charge, which it made about 2.5 times too large.", "known_error": "In our tests in r²SCAN, a cell about twice as large moved 35 shifts at 16 charged defects by a mean 0.02 eV (1.5% of their mean size) and at most 0.08, and 12 shifts at 6 neutral ones by a mean 0.04 eV (6%) and at most 0.15, at a deep defect in silicon. A cutoff of 600 eV with harder PAW files for the light elements moved 20 shifts by a mean 0.01 eV (0.7%). Like atoms' core levels in the perfect cells differ by up to 0.04 eV, and mostly by under 0.01, so a shift of under 0.1 eV means little. Searching 61 defects again, with three times the random moves, found a lower state at 7 of their 183 stable charges (4%).", "notes": ["Ti's own line isn't given, as this defect is the reference for Ti's other forms in this crystal."], "lines": [{"line": "O 1s", "atom": "O4", "which": "the O whose bonds the defect changes most, or one of several such, which is on or near a site of its own, 1.8 Å from the nearest part of the defect", "neighbours_in_r²SCAN": "1 Ge at 1.74 Å and 1 Ti at 1.81 Å", "Bader_charge_in_r²SCAN_e": -1.19, "against": "the line of O in the perfect crystal", "shift_eV": {"r²SCAN": -0.65, "HSE06": -0.66, "PBEsol": -0.64}, "agreement_between_methods": "The three methods agree on the sign. They span 0.02 eV, or 3% of their mean size.", "parts_in_r²SCAN_eV": {"initial_state": -0.34, "screening": -0.31}, "alignment_and_images_included_in_r²SCAN_eV": 0.03, "reference_sites_in_r²SCAN": [{"neighbours": "2 Ge at 1.75 to 1.76 Å", "Bader_charge_e": -1.26}]}, {"line": "Ge 2p", "atom": "Ge9", "which": "of the Ge at and around the defect, the one with the largest initial-state shift, which is on or near a site of its own, 3.2 Å from the nearest part of the defect", "neighbours_in_r²SCAN": "4 O at 1.74 to 1.76 Å", "Bader_charge_in_r²SCAN_e": 2.52, "against": "the line of Ge in the perfect crystal", "shift_eV": {"r²SCAN": -0.14, "HSE06": -0.14, "PBEsol": -0.14}, "agreement_between_methods": "The three methods agree on the sign. They span 0.00 eV, or 0% of their mean size.", "parts_in_r²SCAN_eV": {"initial_state": -0.09, "screening": -0.05}, "alignment_and_images_included_in_r²SCAN_eV": 0.03, "reference_sites_in_r²SCAN": [{"neighbours": "4 O at 1.75 to 1.76 Å", "Bader_charge_e": 2.52}]}], "structure_in_r²SCAN": {"shape": "One Ti lies on a 4-fold site of Ge, with 4 O at 1.81 Å.", "largest_force_eV_per_Å": 0.02, "triplet_above_the_closed_shell_at_this_structure_and_k_point_eV": 4.54, "nearest_and_most_shifted_atoms": {"columns": "atom, x, y and z (Å from the defect's middle), Bader charge (e), and initial-state shift (eV; Ge 2p and O 1s) from its own site in the perfect crystal, or for one of the defect's own atoms from its reference", "rows": ["Ti1 0.000 0.000 0.000 +2.28 –", "O2 1.702 0.199 -0.581 -1.19 -0.31", "O3 -0.673 1.578 0.578 -1.19 -0.31", "O4 -0.922 -0.697 -1.396 -1.19 -0.34", "O5 -0.148 -1.145 1.398 -1.19 -0.33", "Ge6 -1.708 1.961 1.935 +2.51 -0.06", "Ge7 2.551 -0.503 -1.939 +2.51 -0.07", "Ge8 0.850 -2.469 1.929 +2.52 -0.09", "Ge9 -2.568 -0.492 -1.924 +2.52 -0.09", "O10 2.302 0.548 2.376 -1.26 +0.03", "O11 -0.685 2.271 -2.384 -1.26 +0.02", "O12 1.853 -2.834 0.533 -1.26 -0.07", "O13 -3.383 0.195 -0.526 -1.26 -0.07", "O14 -2.713 0.602 2.396 -1.26 -0.01", "O15 1.884 -2.055 -2.397 -1.26 -0.02", "O16 2.355 0.533 -3.342 -1.26 -0.02"]}, "primitive_cell_Å": ["4.9873 0.0000 0.0000", "-2.4936 4.3191 0.0000", "0.0000 0.0000 5.6746"], "supercell_matrix": [[0, 1, -2], [2, -1, 0], [-3, -2, 0]], "nearest_image_Å": 12.4}, "run_times": ["r²SCAN relaxation in VASP, with core levels and a triplet's single point (126 atoms): 1,152 s on 16 vCPUs (AMD EPYC).", "r²SCAN relaxation of the perfect cell in VASP, with core levels (126 atoms): 855 s on 16 vCPUs (AMD EPYC).", "r²SCAN single point in VASP, and its Bader charges in critic2, 2 runs (126 atoms): 426 to 512 s each on 16 vCPUs (AMD EPYC, Intel Xeon).", "r²SCAN single points without a core hole and with each, in VASP, from a semilocal warm-up, 3 runs (126 atoms): 599 to 727 s each on 16 vCPUs (AMD EPYC).", "HSE06 single point without a core hole, in VASP, from a semilocal warm-up, 2 runs (126 atoms): 971 to 1,327 s each on 16 vCPUs (AMD EPYC).", "HSE06 single point with a core hole, in VASP, from a semilocal warm-up, 4 runs (126 atoms): 1,235 to 1,567 s each on 16 vCPUs (AMD EPYC).", "PBEsol single points without a core hole and with each, in VASP, from a semilocal warm-up, 3 runs (126 atoms): 282 to 406 s each on 16 vCPUs (AMD EPYC).", "PBEsol single point without a core hole, in VASP, from a semilocal warm-up (126 atoms): 123 s on 16 vCPUs (AMD EPYC)."]}